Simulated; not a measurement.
{"property": "capture of carriers at a defect's level", "host": "α-Al₂O₃", "formula": "Al2O3", "space_group": "R-3c", "defect": "Hf on a site of Al next to Hf on a site of Al", "symbol": "Hf_Al–Hf_Al", "level": "(-2/-3)", "series": ["Capture at the levels of Hf_Al–Hf_Al in α-Al₂O₃", "Capture at the (-2/-3) level of Hf_Al in α-Al₂O₃, alone and with a neighbouring defect"], "method": "Every value is calculated by DFT, and not measured, in our plane-wave PAW DFT code. Each is under its method's name: the screened hybrid HSE06; DD-r²SCAN, which is r²SCAN with a share of 1/ε∞ = 0.322 of unscreened exact exchange; the middle-range hybrid HISS; or plain r²SCAN, whose gap is too narrow. The cell has 190 sites, on r²SCAN's lattice, with one mean-value k-point and smooth cutoffs centred on 510 eV (HSE06 and HISS) and 540 eV (DD-r²SCAN and r²SCAN). Each charge's start came from a search of many sites, shapes and spins in r²SCAN and HSE06, on an earlier build. HSE06 relaxed those starts. To find two states that a downhill path joins, one charge's structure is then given the other charge and relaxed. Each method relaxed both states at those spins, and followed each along the line through the minima, with closed shells kept unpolarised. Lower electronic states were searched for at both minima's structures, and not at the other points. The points take a looser SCF tolerance than the default, which moved a test's energy by under 0.2 meV. Where the carrier leaves its orbital on the defect, the difference of the two curves is extended as a straight line. Levels have Kumagai and Oba's correction (Phys. Rev. B 89, 195205), and count from that method's own band edges. The ions beyond the cell are added, as a second vibration that a point charge displaces, to the relaxation energies, Huang–Rhys factors, light, barriers and cross-sections. Cross-sections follow Alkauskas, Yan and Van de Walle (Phys. Rev. B 90, 075202), on each method's anharmonic curves. All take HSE06's electron–phonon coupling with the bands within 26 meV of the edge, uncorrected for the cell's charge, and a point charge's Sommerfeld factor at HSE06's harmonic mean mass. That analysis is by our own code. There is no spin–orbit coupling, dispersion term, vibrational entropy or narrowing of the gap by vibrations.", "lab_check": {"result": "This kind missed most of the marks that were set before it was compared with measurements. Only its levels passed. The figures are HSE06's, mostly for Si, Ge and GaN, and no gate oxide or silicon nitride was checked.", "levels": "Passed in HSE06 and DD-r²SCAN, and missed in the other two. 55 of 57 were found, and missed by 0.13 eV on average (10% of the gap), and by up to 0.67. DD-r²SCAN's missed by 0.13, HISS's by 0.18 and r²SCAN's by 0.28. Differences within a host missed by 0.14 eV, which is 90% of their mean size, though those over 0.2 eV had the right sign in 93% of pairs. The only three in oxides (Ga₂O₃ and ZnO) were all about 0.4 eV too shallow (34 to 71% of their depth). HSE06's gaps of GaN and AlN are 8% too narrow, and the other hybrids' 5 to 16% too wide. Oxides' gaps may be further off.", "relaxation_energies": "Missed. 20 were too large by 0.17 eV on average (53% of the measured mean), as an offset and not a factor, and the other hybrids' were larger still. In GaN about 0.07 eV of that comes from how the measured ones are defined. Changes within a host were good to 28%, and those over 0.1 eV had the right sign in 96% of pairs. Ten phonon energies were 37% too low, largely as they leave out the ions beyond the cell.", "light": "Missed. All 16 energies were too low, by 0.45 eV on average (17%; DD-r²SCAN's missed by 12% and HISS's by 11%) and by up to 1.3 in ZnO, though changes over 0.2 eV within a host all had the right sign. Ten widths in GaN were within 11% on average, but their order was unreliable.", "cross_sections": "Missed badly. 30 of 44 got a value. The 16 that release under three times their relaxation energy were off by a median factor of 10, and by up to 10⁵. The other 14 were off by a median factor of about 6,000, and by up to 10¹⁰ or more, nearly all too low, as were all 7 at attractive centres.", "barriers": "Missed. The cross-sections' own had a value for only 11, which missed by 0.02 eV on average, or as much as their size. Of the 16 classical barriers on the curves, 8 were under 0.1 eV, and the rest were 0.12 to 2.3 eV. So a high barrier or a small cross-section here doesn't show that the real capture is slow."}, "known_error": "A random sample, of 69 levels of 25 defects, was repeated in HSE06 in a cell about twice as large, at one k-point. In gaps over 2 eV the levels moved by 0.3% of the gap on average, the relaxation energies by 1.5% of their mean and the barriers by 5% of theirs. In narrower gaps those were 1.3%, 7% and 27%, the last mostly in a few cases. Cross-sections typically moved under twofold, but at worst by over 10⁵ (in Ge). By the later, fuller set of those repeats, about one in nine distances between the minima, and one in seven Huang–Rhys factors, moved by 10% or more. Searching 26 crossings in all coordinates changed their barriers by about 20% of their mean, and lowered 5 by over 0.1 eV. In a small cell, VASP's HSE06 repeated 172 sums of the two relaxation energies to 0.3% of their mean in the wider gaps, and to 0.5% in the narrower. In one more it ended in another electronic state, and was 55% higher. A barrier that rests on an extended curve is rough. Searching 61 defects again, with three times the random moves, found a lower state at 7 of their 183 stable charges (4%).", "definitions": "Q is the mass-weighted distance along the straight line from the higher charge's minimum (x = 0) to the lower's (x = 1). A charge's relaxation energy is its energy at the other's structure above its own minimum. Its phonon energy is from the cell's curvature along Q about that minimum, and its Huang–Rhys factor counts the phonons in its relaxation. A barrier on the curves is the least classical energy at which the two states meet, with the carrier at its band's edge. Tunnelling or a crossing off the line can make a real activation energy far lower, and a repulsive centre's field adds to it. Marcus's is (released − λ)²/4λ, for the mean relaxation energy λ, where the two are within twofold. A capture is inverted if it releases more than the final charge's relaxation energy. Light's energies are vertical ones, between the level and that band's edge. They're given where they lie in the gap and both charges keep the carrier on the defect, and don't show that it glows. A width is at half height, for a Gaussian. It takes one vibration along the line for all those in the cell, and so is narrower than they would give wherever soft and stiff ones both take part. A cross-section is for direct capture by many phonons alone, into one final structure, and is the coefficient over √(3kT/m), with the density-of-states mass. It leaves out capture through excited or hydrogen-like states, other vibrations, Auger capture and light, so a real one can be far larger. The carrier is taken to be in its band, though many oxides trap holes by themselves. A host's atom between the sites, with an empty site beside it, has sometimes just swung aside by about 1 Å, with its bonds whole. A small v is a vacancy.", "notes_with_values_in_HSE06_unless_they_name_another_method": ["Some of these results are doubtful; see the notes after them."], "band_gap_eV": {"HSE06": 8.11, "DD-r²SCAN": 10.15, "HISS": 9.45, "r²SCAN": 7.15}, "level_above_valence_band_eV": {"HSE06": 7.78, "DD-r²SCAN": 8.85, "HISS": 8.51, "r²SCAN": 6.96}, "distance_between_the_minima_u½Å": {"HSE06": 1.72, "DD-r²SCAN": 1.6, "HISS": 1.56, "r²SCAN": 1.84}, "longest_move_of_an_atom_Å": {"HSE06": 0.12, "DD-r²SCAN": 0.12, "HISS": 0.12, "r²SCAN": 0.13}, "part_of_each_relaxation_energy_from_ions_beyond_the_cell_eV": 0.39, "states": [{"charge": -2, "net_spin_μB": 0, "structure_in_HSE06": "One Hf lies 0.32 Å from a 6-fold site of Al, with 6 O at 2.09 to 2.24 Å and 2 Al at 2.63 to 2.71 Å. One Hf lies 0.35 Å from a 6-fold site of Al, with 6 O at 2.00 to 2.34 Å. Those two atoms are 2.84 Å apart. Of the host's other atoms, these have drawn apart: Al–O from 1.97 to 2.57 Å, O–Al from 1.97 to 2.62 Å and Al–O from 1.97 to 2.69 Å.", "relaxation_energy_eV": {"HSE06": 1.04, "DD-r²SCAN": 1.09, "HISS": 1.08, "r²SCAN": 1.04}, "phonon_energy_meV": {"HSE06": 42, "DD-r²SCAN": 48, "HISS": 48, "r²SCAN": 40}, "Huang_Rhys_factor": {"HSE06": 19.0, "DD-r²SCAN": 18.0, "HISS": 18.0, "r²SCAN": 20.0}}, {"charge": -3, "net_spin_μB": 1, "structure_in_HSE06": "One Hf lies 0.40 Å from a 6-fold site of Al, with 6 O at 2.14 to 2.30 Å and 2 Al at 2.57 to 2.64 Å. One Hf lies 0.35 Å from a 6-fold site of Al, with 6 O at 2.00 to 2.35 Å. Those two atoms are 2.77 Å apart. Of the host's other atoms, these have drawn apart: Al–O from 1.97 to 2.68 Å, O–Al from 1.97 to 2.74 Å and Al–O from 1.97 to 2.80 Å.", "relaxation_energy_eV": {"HSE06": 1.03, "DD-r²SCAN": 1.08, "HISS": 1.07, "r²SCAN": 1.03}, "phonon_energy_meV": {"HSE06": 43, "DD-r²SCAN": 48, "HISS": 48, "r²SCAN": 41}, "Huang_Rhys_factor": {"HSE06": 18.0, "DD-r²SCAN": 18.0, "HISS": 18.0, "r²SCAN": 19.0}}], "electron_capture": {"reaction": "Hf_Al–Hf_Al(-2) + e⁻ → Hf_Al–Hf_Al(-3)", "centre": "repulsive", "energy_released_eV": {"HSE06": 0.33, "DD-r²SCAN": 1.3, "HISS": 0.94, "r²SCAN": 0.2}, "barrier_on_the_curves_eV": {"DD-r²SCAN": 0.01, "HISS": 0.0}, "Marcus's_barrier_eV": {"HSE06": 0.12, "DD-r²SCAN": 0.01, "HISS": 0.0, "r²SCAN": 0.17}, "emitted_light_eV": {"DD-r²SCAN": 0.22}, "absorbed_light_that_frees_the_carrier_eV": {"HSE06": 1.37, "DD-r²SCAN": 2.39, "HISS": 2.02, "r²SCAN": 1.24}, "direct_multiphonon_cross_section_at_300_K_cm²": {"HSE06": 3.8e-20, "DD-r²SCAN": 1.5e-18, "HISS": 1.5e-18, "r²SCAN": 5.7e-21}, "its_range_among_the_hybrids_in_decades": 1.6, "in_HSE06": {"coupling_eV_per_u½Å": 0.053, "coupling_taken_at": "Hf_Al–Hf_Al(-3)", "Sommerfeld_factor_at_300_K": 0.00023, "coefficient_at_300_K_cm³_per_s": 7.2e-13, "cross_section_cm²": {"150 K": 1.4e-21, "450 K": 2.3e-19}, "its_activation_energy_near_300_K_eV": 0.12}}, "hole_capture": {"reaction": "Hf_Al–Hf_Al(-3) + h⁺ → Hf_Al–Hf_Al(-2)", "centre": "attractive", "energy_released_eV": {"HSE06": 7.78, "DD-r²SCAN": 8.85, "HISS": 8.51, "r²SCAN": 6.96}, "barrier_on_the_curves_eV": {"HSE06": "over 2.5", "DD-r²SCAN": "over 2.5", "HISS": "over 2.5", "r²SCAN": "over 2.5"}, "Marcus's_barrier_eV": {"HSE06": "over 2.5", "DD-r²SCAN": "over 2.5", "HISS": "over 2.5", "r²SCAN": "over 2.5"}, "emitted_light_eV": {"HSE06": 6.74, "DD-r²SCAN": 7.76, "HISS": 7.43, "r²SCAN": 5.91}, "its_width_at_0_K_eV": {"HSE06": 0.62, "DD-r²SCAN": 0.65, "HISS": 0.65, "r²SCAN": 0.62}, "absorbed_light_that_frees_the_carrier_eV": {"DD-r²SCAN": 9.93}, "doubts_on_the_cross_section": "In HSE06 the capture releases over three times its relaxation energy, where one vibration gives far too little, and other routes usually take over. An attractive centre often captures much faster through its hydrogen-like states.", "direct_multiphonon_cross_section_at_300_K_cm²": {"HSE06": "under 1e-24", "DD-r²SCAN": "under 1e-24", "HISS": "under 1e-24", "r²SCAN": "under 1e-24"}, "in_HSE06": {"coupling_eV_per_u½Å": 0.033, "coupling_taken_at": "Hf_Al–Hf_Al(-2)", "Sommerfeld_factor_at_300_K": 46.0}}, "agreement_between_methods": {"the_level_lies": {"in the gap's upper half": "HSE06, DD-r²SCAN, HISS and r²SCAN"}, "the_lower_barrier_on_the_curves_is": {"the electron's": "HSE06, DD-r²SCAN, HISS and r²SCAN"}, "the_electron's_capture_is": {"not inverted": "HSE06, HISS and r²SCAN", "inverted": "DD-r²SCAN"}, "the_hole's_capture_is": {"inverted": "HSE06, DD-r²SCAN, HISS and r²SCAN"}, "range_of_λ_among_the_hybrids_as_percent_of_its_mean": 5}, "atoms_in_HSE06": {"orbital_that_takes_the_carrier": "By Löwdin's projections at x = 0.5 and one k-point, which can make like atoms differ, it has 59% on Hf1 (mostly d) and 10% on Hf2 (mostly d), and 1% on the half of the atoms that is furthest from the defect.", "bonds_and_near_distances_that_change_most_Å_from_-2_to_-3": ["O4–Al1 2.040 → 2.151", "O7–Hf1 2.133 → 2.218", "O3–Hf1 2.093 → 2.162", "O3–Al3 1.951 → 1.888", "Al1–O1 2.283 → 2.342", "Al4–O4 1.837 → 1.780"], "columns": "atom | place at x = 0, in Å from the defect's middle | move to x = 1, in Å | moments at x = 0 and 1, in μB", "nearest_atoms": ["Hf1 | -0.99 -0.56 0.85 | 0.03 0.00 -0.08 | 0.00 0.51", "Hf2 | 0.99 0.56 -0.85 | 0.00 -0.03 -0.02 | 0.00 0.07", "O1 | -0.89 1.16 -0.49 | 0.03 0.03 0.02 | 0.00 0.01", "O2 | 2.28 -0.93 -0.20 | 0.04 0.00 -0.01 | 0.00 0.01", "O3 | 0.61 -1.07 2.11 | 0.05 -0.03 0.00 | 0.00 0.05", "O4 | -2.71 -0.74 -0.36 | -0.11 0.04 0.03 | 0.00 0.05", "O5 | 1.98 2.31 -0.16 | -0.01 0.01 -0.01 | 0.00 0.00", "O6 | -0.38 -2.40 -0.02 | 0.02 -0.08 0.07 | 0.00 0.04", "O7 | -1.93 1.00 1.96 | -0.03 0.03 0.00 | 0.00 0.03", "O8 | 0.44 -0.62 -2.58 | 0.02 0.00 -0.05 | 0.00 0.00", "O9 | -2.12 -2.15 1.95 | -0.01 0.01 0.01 | 0.00 0.00", "O10 | 0.50 2.02 -2.49 | 0.00 0.00 -0.01 | 0.00 0.00", "O11 | 2.71 0.63 -2.44 | 0.01 0.00 -0.01 | 0.00 0.00", "Al1 | -1.22 -0.71 -1.76 | 0.00 -0.01 -0.02 | 0.00 0.06", "Al2 | 1.11 0.66 2.06 | -0.05 -0.02 -0.09 | 0.00 0.05", "Al3 | 1.28 -2.25 0.70 | -0.01 0.03 0.01 | 0.00 0.04", "Al4 | -3.54 0.73 -1.09 | -0.02 0.01 0.02 | 0.00 0.01"]}, "curves_in_HSE06": {"columns": "x | Q in u½Å | the cell's energy in eV above its own minimum, of Hf_Al–Hf_Al(-2) | of Hf_Al–Hf_Al(-3). Brackets mark a point that the curve leaves out, as one charge's electrons are changing their state there or before it, and a dash one that wasn't obtained.", "points": ["-2.04 | -3.51 | 2.598 | –", "-1.49 | -2.57 | 1.398 | –", "-0.97 | -1.67 | 0.598 | (2.069)", "-0.47 | -0.80 | 0.139 | 1.323", "0.00 | 0.00 | 0.000 | 0.633", "0.25 | 0.43 | 0.040 | 0.360", "0.50 | 0.86 | 0.161 | 0.161", "0.75 | 1.29 | 0.362 | 0.041", "1.00 | 1.72 | 0.646 | 0.000", "1.47 | 2.52 | 1.391 | 0.143", "1.95 | 3.36 | 2.475 | 0.603", "2.45 | 4.21 | 3.894 | 1.401", "2.97 | 5.11 | 5.724 | 2.600"]}, "host_crystal": {"primitive_cell_Å": ["-4.7596 0.0000 0.0000", "2.3798 -4.1219 0.0000", "-2.3798 1.3740 4.3321"], "supercell_matrix": [[-2, -3, -1], [0, 2, -1], [3, 0, -1]], "nearest_image_Å": 12.7, "means_over_directions_in_r²SCAN": {"optical_permittivity": 3.1, "static_permittivity": 10.1, "mean_longitudinal_optical_phonon_meV": 108}, "masses_of_one_band_and_valley_in_HSE06": {"electron": {"density_of_states": 0.38, "harmonic_mean": 0.38}, "hole": {"density_of_states": 2.1, "harmonic_mean": 0.9}}}, "notes_on_the_results": {"notes_with_values_in_HSE06_unless_they_name_another_method": ["This Hf_Al–Hf_Al(-2) lies 0.03 eV above the lowest that was found at that charge. The level between the two charges' lowest states is at 7.81 eV from the valence band's edge."]}, "run_times": ["HSE06 relaxation and search for lower electronic states in our DFT code, 3 runs (190 atoms): 36 to 46 s each on one H100.", "HSE06 in our DFT code: both charges' relaxations, the points of both curves, and the searches for lower electronic states (190 atoms): 170 s on one H100.", "HSE06 relaxation of the perfect supercell, and band edges in the primitive cell, in our DFT code (190 atoms): 22 s on one H200.", "HSE06 electron–phonon couplings with the band edges in our DFT code (190 atoms): 120 s on one H100.", "DD-r²SCAN in our DFT code: both charges' relaxations, the points of both curves, and the searches for lower electronic states (190 atoms): 284 s on one H100.", "DD-r²SCAN relaxation of the perfect supercell, and band edges in the primitive cell, in our DFT code (190 atoms): 14 s on one H200.", "HISS in our DFT code: both charges' relaxations, the points of both curves, and the searches for lower electronic states (190 atoms): 251 s on one H100.", "HISS relaxation of the perfect supercell, and band edges in the primitive cell, in our DFT code (190 atoms): 28 s on one H200.", "r²SCAN in our DFT code: both charges' relaxations, the points of both curves, and the searches for lower electronic states (190 atoms): 995 s on 32 vCPUs (AMD EPYC 9755).", "r²SCAN relaxation of the perfect supercell, and band edges in the primitive cell, in our DFT code (190 atoms): 12 s on 32 vCPUs (AMD EPYC)."]}